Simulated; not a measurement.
{"formula": "Rb2Cu(H2P2O7)2·2H2O", "space_group": "P-1", "property": "relaxed structure and formation energy", "method": {"name": "r²SCAN", "program": "dft", "known_error": "On oxides and halides in our tests, it missed measured formation enthalpies by 0.07 eV per atom and volumes by 1% on average. Its competing phases and elements may have used any of our builds. Put on one zero, their energies agreed within 0.13 meV per atom in nine of ten, but about one magnetic run in fifty ended in another state."}, "notes": ["A learned potential took the relaxation's first steps, and DFT finished it. No distortion of lower symmetry was looked for, except any that an order of spins or orbitals brings, so the crystal may be unstable against one.", "The hull is built from a list of measured and predicted phases of these elements, in the same method. Most of those were relaxed by a learned potential and then loosely by DFT, which in a few left the potential's cell as it was.", "In our tests the cohesive energies of 22 transition metals missed by 0.4 eV per atom on average, and a compound carries its elements' errors in proportion.", "The formation energy leaves out zero-point energy, which matters with so much hydrogen.", "A label such as H1 counts that element's sites, in the structure's order.", "The formation energy is relative to bcc Rb, fcc Cu, H₂ molecules, black P (measured enthalpies usually start from red P or else from white P, which lies higher) and O₂ molecules.", "Our list of phases has no other structure of this formula, so none was compared.", "r²SCAN can choose the wrong magnetic order, or give one to a crystal that really has none."], "caution": "Some of these results are doubtful; see the notes after them.", "values": {"formation_energy_eV_per_atom": -1.801, "energy_above_hull_meV_per_atom": 5, "cohesive_energy_eV_per_atom": 4.48, "band_gap_eV": 1.47, "gap_is_direct": false, "least_direct_gap_eV": 1.48, "density_g_per_cm3": 2.73, "volume_Å3_per_atom": 12.22, "magnetic_order": "ferromagnetic", "kind_of_order_is_decided_in_this_method": false, "net_moment_μB_per_formula_unit": 1.0, "dimensions_of_bonding": 3, "is_polar": false, "nearest_neighbours_Å": {"H–O": 0.97, "P–O": 1.5, "Cu–O": 1.96, "Rb–O": 2.95}, "neighbours": {"Rb": "10 O at 2.95 to 3.51 Å [3 more O at 3.94 to 3.99 Å]", "Cu": "6 O (2 at 1.96, 2 at 1.98 and 2 at 2.41 Å) [CuO₆ octahedron, uneven bonds, angles 85 to 95°]", "H1 and H2": "1 O at 0.97 Å, facing 1 O at 1.84 to 1.89 Å (O–H···O 172 to 176°)", "H3": "1 O at 1.03 Å, facing 1 O at 1.50 Å (O–H···O 174°)", "H4": "1 O at 1.02 Å, facing 1 O at 1.49 Å (O–H···O 176°)", "P1 and P2": "4 O at 1.50 to 1.61 Å", "O1": "2 H at 0.97 Å (106° apart), 1 Cu at 2.41 Å and 1 Rb at 2.98 Å", "O2": "2 P at 1.61 Å (127° apart) and 1 Rb at 3.51 Å", "O3": "1 P at 1.51 Å, 1 Cu at 1.96 Å (P–O–Cu 133°) and 2 Rb at 3.00 and 3.20 Å", "O4": "1 P at 1.51 Å, 1 Cu at 1.98 Å (P–O–Cu 131°) and 1 Rb at 3.11 Å", "O5 and O7": "1 H at 1.49 to 1.50 Å (bonded to another atom), 1 P at 1.50 to 1.51 Å and 1 Rb at 3.04 to 3.12 Å", "O6": "1 H at 1.03 Å, 1 P at 1.57 Å and 2 Rb at 3.03 and 3.48 Å", "O8": "1 H at 1.02 Å, 1 P at 1.56 Å and 1 Rb at 2.95 Å"}, "shortest_distances_of_other_pairs_Å": {"Rb–P": 3.58, "Rb–Cu": 3.8}, "lowest_mixture_of_other_formulas": [{"formula": "RbH5P2O8", "space_group": "C2/c", "share_of_atoms": 0.688, "formation_energy_eV_per_atom": -1.796, "structure_is_from": "the Materials Project"}, {"formula": "RbH2PO4", "space_group": "Fdd2", "share_of_atoms": 0.172, "formation_energy_eV_per_atom": -1.96, "structure_is_from": "the Materials Project"}, {"formula": "Cu3(PO4)2", "space_group": "P-1", "share_of_atoms": 0.14, "formation_energy_eV_per_atom": -1.667, "structure_is_from": "the Materials Project"}], "energy_above_that_mixture_meV_per_atom": 5}, "structure": {"cell": {"a": 6.887, "b": 7.458, "c": 7.827, "alpha": 83.72, "beta": 71.87, "gamma": 84.32}, "sites": [["Rb", "2i", 0.3906, 0.7738, 0.2205], ["Cu", "1a", 0, 0, 0], ["H", "2i", 0.1154, 0.3164, 0.7636], ["H", "2i", 0.132, 0.1864, 0.6157], ["H", "2i", 0.2477, 0.4557, 0.0287], ["H", "2i", 0.4457, 0.2298, 0.3952], ["P", "2i", 0.1734, 0.2302, 0.2334], ["P", "2i", 0.2472, 0.6885, 0.7577], ["O", "2i", 0.0552, 0.2133, 0.7385], ["O", "2i", 0.0659, 0.7284, 0.6657], ["O", "2i", 0.1969, 0.1136, 0.0815], ["O", "2i", 0.2312, 0.8286, 0.887], ["O", "2i", 0.2391, 0.4956, 0.8388], ["O", "2i", 0.2648, 0.4162, 0.1536], ["O", "2i", 0.264, 0.1497, 0.3781], ["O", "2i", 0.435, 0.7122, 0.5854]], "relaxed_in": "r²SCAN", "before_relaxation": {"source": "a calculated one from the Materials Project", "space_group": "P-1", "cell": {"a": 7.027, "b": 7.609, "c": 7.921, "alpha": 84.99, "beta": 72.95, "gamma": 85.31}, "sites": [["Rb", "2i", 0.3904, 0.7783, 0.2217], ["Cu", "1a", 0, 0, 0], ["H", "2i", 0.111, 0.3175, 0.7752], ["H", "2i", 0.1263, 0.1941, 0.6216], ["H", "2i", 0.2391, 0.4589, 0.0319], ["H", "2i", 0.4456, 0.2357, 0.3902], ["P", "2i", 0.1672, 0.2364, 0.2365], ["P", "2i", 0.2468, 0.6934, 0.7609], ["O", "2i", 0.0515, 0.2163, 0.7451], ["O", "2i", 0.0679, 0.7253, 0.668], ["O", "2i", 0.193, 0.1143, 0.0876], ["O", "2i", 0.2316, 0.8372, 0.887], ["O", "2i", 0.2424, 0.5049, 0.8431], ["O", "2i", 0.2543, 0.4199, 0.157], ["O", "2i", 0.2565, 0.1662, 0.3827], ["O", "2i", 0.4279, 0.7173, 0.5905]]}}, "notes_on_the_results": {"notes": ["The lowest orders that were compared lie within 1 meV per magnetic atom of each other, so in this method the crystal would order only below about 10 K, if at all, unless other pairs of spins couple more strongly.", "Through its 6 O, Cu shares corners with 4 P. Through its 4 O, each P shares corners with 1 Cu and 1 P (P–O–P 127°). That count leaves out Rb.", "The relaxed crystal is itself among the listed phases, one from the Materials Project, and the Materials Project or the COD lists a sample in its space group.", "The magnetic order is undecided, since the lowest states are too close to rank with confidence.", "The band gap is indirect, from Γ to the zone-boundary point k = (0.5, 0.5, 0). Both edges of the gap belong to the minority spin. The least direct gap within one spin lies at the zone-boundary point k = (0.5, 0, 0). Here k is in the reciprocal axes of the conventional cell.", "Without a U, the gap in r²SCAN of a compound with moments on an open d shell can be several times too narrow."]}, "run_times": {"relaxation_and_ground_state": ["The learned potential PET-MAD, first guess at the structure, which DFT may not use (31 atoms): 24 s on 4 vCPUs (AMD EPYC).", "r²SCAN single point, 19 runs: from 7 s (31 atoms, 36 k-points, light settings) to 51 s (62 atoms, 70 k-points, spin-polarised) on 16 vCPUs (AMD EPYC), summing to 5.2 min.", "r²SCAN relaxation (31 atoms, 36 k-points, spin-polarised, 9 steps): 38 s on 16 vCPUs (AMD EPYC).", "r²SCAN single point with band energies, 2 runs (31 atoms, 140 k-points, spin-polarised): 38 s (bands at 29 k-points) and 58 s (bands at 105 k-points) on 16 vCPUs (AMD EPYC).", "Together these used 2.0 vCPU-hours."]}}